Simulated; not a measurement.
{"formula": "K2Fe(CO3)(PO4)", "space_group": "P2_1/m", "property": "refractive index and optical absorption", "method": {"name": "r²SCAN+U by independent particles, moved to HSE06's gap, without excitons, local fields, phonons or spin–orbit coupling", "program": "dft", "known_error": "We have no test on magnets, and in our tests on 54 other crystals with direct gaps over 1.2 eV, it missed the refractive index measured below the gap by 3% on average."}, "notes": ["In a magnet one shift for all transitions is crude, and those within an ion's own shell, which colour many such crystals, are missing.", "The onsets share the error of HSE06's gap. In our tests on 44 magnetic insulators of 3d metals, HSE06 missed the measured gap, mostly an edge of absorption, by 0.7 eV on average, and was usually too wide.", "The remaining notes are on the crystal's structure and ground state.", "In our tests on oxides, the gap in r²SCAN with a U missed measured ones by 0.5 eV on average, and was about as often too wide as too narrow.", "r²SCAN+U can choose the wrong magnetic order, or give one to a crystal that really has none."], "structure": {"cell": {"a": 5.493, "b": 6.719, "c": 9.688, "beta": 88.65}, "sites": [["K", "4f", 0.2538, 0.0262, 0.2346], ["Fe", "2e", 0.217, 0.25, 0.6342], ["C", "2e", 0.2594, 0.25, 0.8903], ["P", "2e", 0.7251, 0.25, 0.4359], ["O", "2e", 0.0489, 0.25, 0.8319], ["O", "2e", 0.2905, 0.25, 0.0164], ["O", "2e", 0.44, 0.25, 0.7987], ["O", "2e", 0.4486, 0.25, 0.4768], ["O", "2e", 0.8775, 0.25, 0.568], ["O", "4f", 0.2185, 0.562, 0.6495]], "relaxed_in": "r²SCAN+U (U = 2.5 eV on Fe)", "starting_structure": "a calculated one from the Materials Project"}, "values": {"refractive_index_at_long_wavelengths": 1.63, "electronic_permittivity": 2.65, "refractive_index_at_589_nm": 1.66, "refractive_index_at_589_nm_by_polarisation": {"along b": 1.61, "nearly perpendicular to the bc plane": 1.64, "at 3° from c": 1.73}, "birefringence_at_long_wavelengths": 0.105, "birefringence_at_589_nm": 0.118, "abbe_number": 24, "onset_of_direct_absorption_at_1_per_μm_eV": 3.96, "onset_above_band_gap_eV": 0.45, "onset_of_direct_absorption_at_10_per_μm_eV": 4.22, "direct_absorption_at_589_nm_per_μm": 0, "efficiency_of_an_ideal_solar_cell_0.5_μm_thick_by_direct_absorption_percent": 0.3}, "ground_state": {"method": "r²SCAN+U", "program": "dft", "energy_above_hull_meV_per_atom": 18, "magnetic_order": "antiferromagnetic"}, "notes_on_the_results": {"notes": ["Every transition is moved up by 1.14 eV, which makes the least direct gap 3.51 eV, as in HSE06. That is also its band gap.", "The transition across r²SCAN+U's least direct gap is forbidden or nearly so: its Kane energy 2|p|²/m is under 0.01 eV. The first transition at that point whose mean Kane energy is 1 eV or more lies 1.37 eV higher.", "Direct absorption that is under 1 per μm, but can still matter in a thick piece, begins at the least direct gap of 3.51 eV.", "Some polarisation reaches 1 per μm at 3.74 eV, and at 4.05 eV all of them do, a spread of 0.31 eV. The first polarisation lies at 3° from a and the last at 18° from c, 79° apart. In between, the strongest absorption falls back to 0.00 per μm, at 3.88 eV.", "Up to 11 eV, the mean ε₂, smoothed by 0.1 eV, has peaks of 3.6 at 4.8 eV, 0.76 at 5.8 eV, 0.84 at 6.7 eV and 3.3 at 9.2 eV."]}, "run_times": {"this_property": ["HSE06 single point with band energies (48 atoms, 12 k-points, bands at 6 k-points, spin-polarised): 94 s on 32 vCPUs (Intel Xeon).", "r²SCAN+U single point with independent-particle optics (48 atoms, 60 k-points, 339 bands, k·p interpolation between the k-points, spin-polarised): 6.2 min on 16 vCPUs (Intel Xeon).", "r²SCAN+U single point with independent-particle optics (48 atoms, 60 k-points, 1 k-point for the optics, 89 empty bands, spin-polarised): 2.9 min on 16 vCPUs (Intel Xeon).", "Together these used 3.3 vCPU-hours."]}}